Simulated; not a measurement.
{"formula": "C10H8CdClN3O2", "space_group": "P-1", "property": "effective masses", "method": {"name": "r²SCAN+rVV10 without spin–orbit coupling or phonons, as the bare bands' conductivity masses, averaged over each edge's carriers at 300 K", "program": "The DFT code and BoltzTraP2 26.3.1"}, "notes": ["A carrier's mass is the harmonic mean over directions.", "The distance to the next band is the least at one k-point, among the states within 0.1 eV of the edge.", "Coordinates of k are in the reciprocal axes of the conventional cell.", "The remaining notes are on the crystal's structure and ground state.", "The gap in r²SCAN+rVV10 is typically 20 to 30% too narrow, by our tests."], "caution": "Some of these results are doubtful; see the notes after them.", "structure": {"cell": {"a": 7.847, "b": 8.47, "c": 9.023, "alpha": 88.19, "beta": 75.82, "gamma": 70.32}, "sites": [["Cd", "2i", 0.0569, 0.303, 0.3754], ["C", "2i", 0.0629, 0.2761, 0.0224], ["C", "2i", 0.0916, 0.7772, 0.8968], ["C", "2i", 0.1116, 0.2773, 0.8635], ["C", "2i", 0.2139, 0.8344, 0.9524], ["C", "2i", 0.2431, 0.0111, 0.4802], ["C", "2i", 0.2633, 0.3249, 0.7933], ["C", "2i", 0.3024, 0.3692, 0.0404], ["C", "2i", 0.3309, 0.8672, 0.8231], ["C", "2i", 0.3527, 0.849, 0.5417], ["C", "2i", 0.362, 0.3708, 0.8827], ["O", "2i", 0.0968, 0.111, 0.5654], ["O", "2i", 0.3108, 0.0371, 0.344], ["N", "2i", 0.1328, 0.7751, 0.7437], ["N", "2i", 0.1569, 0.323, 0.1091], ["N", "2i", 0.2783, 0.829, 0.701], ["H", "2i", 0.0346, 0.2395, 0.7953], ["H", "2i", 0.2162, 0.8519, 0.0698], ["H", "2i", 0.3017, 0.3289, 0.6699], ["H", "2i", 0.3568, 0.7424, 0.4741], ["H", "2i", 0.3715, 0.4067, 0.1164], ["H", "2i", 0.4458, 0.9143, 0.8064], ["H", "2i", 0.4816, 0.4081, 0.831], ["H", "2i", 0.4956, 0.8457, 0.5284], ["Cl", "2i", 0.2373, 0.4932, 0.424]], "relaxed_in": "r²SCAN+rVV10", "starting_structure": "a measured one from the Crystallography Open Database"}, "values": {"electron_mass_mₑ": 3.2, "electron_masses_by_direction_mₑ": {"at 14° from b": 1.5, "at 16° from the normal to the bc plane": 4.7, "at 7° from c": 15}, "electron_density_of_states_mass_mₑ": 3.5, "effective_density_of_conduction_states_at_300_K_per_cm3": 1.7e+20, "conduction_bottom_at": "zone-boundary point k = (0, 0.5, −0.5)", "distance_to_the_next_conduction_band_eV": 0.34, "hole_mass_mₑ": 3.3, "hole_masses_by_direction_mₑ": {"at 9° from b": 1.7, "at 24° from [10−1]": 5.0, "at 12° from [101]": 10}, "hole_density_of_states_mass_mₑ": 3.3, "effective_density_of_valence_states_at_300_K_per_cm3": 1.5e+20, "valence_top_at": "Γ", "distance_to_the_next_valence_band_eV": 0.29}, "ground_state": {"method": "r²SCAN+rVV10", "program": "dft", "energy_above_hull_meV_per_atom": 212, "magnetic_order": "none"}, "notes_on_the_results": {"on_the_method": {"known_error": "We have no test on bands as narrow as its electrons' and holes', whose masses depend strongly on the functional, and whose real carriers often hop as small polarons."}}, "run_times": {"this_property": ["r²SCAN+rVV10 single point with band energies, 5 runs (50 atoms, 18 k-points): from 9 s (bands at 7 k-points) to 66 s (bands at 320 k-points) on 16 vCPUs (AMD EPYC), summing to 3.4 min.", "BoltzTraP2, band interpolation and Boltzmann transport (50 atoms, 4 bands, 328 irreducible k-points): 5 s on 4 vCPUs (AMD EPYC).", "Together these used 54 vCPU-minutes."]}}